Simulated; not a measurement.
{"formula": "LaScO3", "space_group": "Pnma", "property": "relaxed structure and ground state", "method": {"name": "r²SCANh", "program": "dft", "in_general": "The crystal is relaxed with density functional theory in a plane-wave PAW code, using r²SCANh, a hybrid of r²SCAN with a tenth of exact exchange, with spin. DFT starts from a learned potential's guess (PET-MAD or PET-OMat) where that lies near the starting structure, and from the starting structure too where the guess goes far. A few collinear magnetic orders are tried wherever a moment survives, and the relaxation keeps the starting symmetry unless such an order lowers it. All this is at 0 K, for perfectly ordered crystals, without zero-point energy, spin–orbit coupling, a Hubbard U or long-range dispersion forces. Here r²SCAN relaxes each crystal first and searches its magnetic orders. r²SCANh then relaxes it again on a coarser k-mesh, and its energy is corrected to the usual mesh by the change that r²SCAN shows between the two. That leaves an error of about 2 meV per atom in an insulator, and up to 20 in a metal. Where both functionals give a crystal no moments and a gap of over 0.15 eV, and r²SCAN shows that the coarser mesh displaces its structure, that is corrected in the same way."}, "structure": {"cell": {"a": 5.787, "b": 8.084, "c": 5.668}, "sites": [["La", "4c", 0.044, 0.25, 0.4891], ["Sc", "4a", 0, 0, 0], ["O", "4c", 0.4678, 0.25, 0.5977], ["O", "8d", 0.2042, 0.552, 0.7043]], "relaxed_in": "r²SCANh", "starting_structure": "a measured one from the Crystallography Open Database", "before_relaxation": {"space_group": "Pnma", "cell": {"a": 5.791, "b": 8.095, "c": 5.68}, "sites": [["La", "4c", 0.0428, 0.25, 0.49], ["Sc", "4a", 0, 0, 0], ["O", "4c", 0.4723, 0.25, 0.5968], ["O", "8d", 0.2042, 0.5521, 0.7073]]}}, "values": {"volume_Å3_per_atom": 13.26, "density_g_per_cm3": 5.81, "formation_energy_eV_per_atom": -3.869, "band_gap_eV": 5.51, "least_direct_gap_eV": 5.51, "magnetic_order": "none"}, "measured": ["Measured at an unlisted temperature: a = 5.791 Å, b = 8.095 Å and c = 5.680 Å (Liferovich and Mitchell, Journal of Solid State Chemistry 177, 2188, 2004; COD 1532823). The relaxed volume is 0.4% smaller. In the measured cell, the relaxed fractional coordinates put every atom within 0.03 Å of its measured place."], "notes_on_the_results": {"notes": ["Relaxed LaScO₃: space group Pnma, 20 atoms in the primitive cell, 13.26 Å³ per atom, 5.81 g/cm³", "Neighbours: La has 8 O at 2.38 to 2.88 Å [2 more O at 3.36 to 3.39 Å]. Sc has 6 O (2 at 2.09, 2 at 2.10 and 2 at 2.11 Å) [ScO₆ octahedron]. O1 has 2 Sc at 2.10 Å (148° apart) and 2 La at 2.38 and 2.53 Å. O2 has 2 Sc at 2.09 and 2.11 Å (149° apart) and 3 La (1 at 2.41, 1 at 2.70 and 1 at 2.88 Å). The shortest La–Sc distance is 3.32 Å and La–La 3.96 Å.", "Formation energy: −3.869 eV per atom, from double hcp La (space group P6_3/mmc), hcp Sc (space group P6_3/mmc, ferromagnetic in the lowest state that our search found in r²SCANh, unlike the real metal; the moments lower it by about 75 meV per atom) and O₂ molecules.", "Magnetism: no moments.", "r²SCAN had relaxed the crystal to 13.32 Å³ per atom.", "Band gap (r²SCANh): 5.51 eV, direct, at Γ. On this structure r²SCAN's gap is 4.51 eV, and direct."]}, "run_times": {"this_calculation": ["r²SCAN single point, 4 runs (20 atoms): from 7 s (18 k-points) to 15 s (150 k-points) on 4 vCPUs (AMD EPYC), summing to 48 s.", "r²SCAN relaxation (20 atoms, 36 k-points, 5 steps): 15 s on 4 vCPUs (AMD EPYC).", "r²SCANh relaxation (20 atoms, 18 k-points, 5 steps): 53 s on 16 vCPUs (AMD EPYC).", "r²SCAN single point with band energies (20 atoms, 36 k-points, bands at 72 k-points): 10 s on 16 vCPUs (AMD EPYC).", "r²SCAN single point with band energies, 2 runs (20 atoms, 36 k-points): 12 s (bands at 19 k-points) and 12 s (bands at 15 k-points) on 4 vCPUs (AMD EPYC).", "r²SCANh single point with band energies (20 atoms, 24 k-points, bands at 4 k-points): 28 s on 16 vCPUs (AMD EPYC).", "Together these used 30 vCPU-minutes."]}}